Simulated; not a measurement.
{"title": "Selective deposition: Ru(tmm)(CO)₃ [tricarbonyl(trimethylenemethane)ruthenium] on a layer of the inhibitor SiMe₃(NMe₂) [(dimethylamino)trimethylsilane] on bare amorphous HfO₂", "layer": {"each_molecule_binds_by": "SiMe₃(NMe₂) → SiC₃H₉* + C₂H₆N*", "molecules_in_the_full_cell": 1, "molecules_per_nm2": 0.8, "note": "The layer is taken as given here, whether or not it would form and last at a process's temperature."}, "notation": "A star marks what is bound to the surface, and an inhibitor's group is written as its formula in square brackets.", "series": [{"series": "Selective deposition: Ru(tmm)(CO)₃ [tricarbonyl(trimethylenemethane)ruthenium] on a layer of SiMe₃(NMe₂) [(dimethylamino)trimethylsilane] on each surface", "what_changes": "the surface"}, {"series": "Selective deposition: each precursor on a layer of SiMe₃(NMe₂) [(dimethylamino)trimethylsilane] on bare amorphous HfO₂", "what_changes": "the precursor"}, {"series": "Selective deposition: Ru(tmm)(CO)₃ [tricarbonyl(trimethylenemethane)ruthenium] on a layer of each inhibitor on bare amorphous HfO₂", "what_changes": "the inhibitor"}], "method": {"slab": "The slab was cut from a glass that the learned potential PET-MAD-S 1.6 quenched from the melt, and that r²SCAN+rVV10 relaxed to zero stress. Its lower part is held, and carries three split water molecules. That potential placed the water, and annealed the slab, and r²SCAN+rVV10 then chose among several forms. Learned potentials proposed the layer's packing. For this record DFT relaxed all but the 49 held atoms of the slab's 115 (Hf₂₈SiC₅H₂₁NO₅₉), in a periodic cell of 11.05 by 10.82 Å at 92° (1.19 nm²) that is 27.5 Å high.", "dft": "Plane-wave PAW DFT, with a cutoff of 540 eV (around which the plane waves fade out), the Γ point alone, Gaussian smearing of 0.01 eV and a dipole correction. Each gas is one molecule in a box, at the same cutoff. Structures were converged on r²SCAN+rVV10's own forces, to 0.05 eV/Å, or at worst 0.1, unless a doubt says otherwise, by our optimiser, in which a learned potential only chooses the next point. Each energy is then a single point with a search for lower electronic states, magnetic ones included. The values in HSE06-D3(BJ), optB88-vdW, rev-vdW-DF2 and ωB97M-V are such single points on r²SCAN+rVV10's structures, and not those methods' own minima or saddles.", "search": "The structures were proposed by the potential PET-MAD (PET-MAD-S 1.6, learned from r²SCAN without spin), with D3(BJ) added. For binding, the whole precursor was dropped on the layer from up to 32 starts, and the lowest were briefly annealed with the layer. A reaction's own start counts as bound too, unless the potential's way in to it has a hump that would hinder it. A lower start behind such a hump is noted, or listed as a reaction if it binds by over 1.8 eV. Each search's energies count from the lowest, in DFT, of a few forms of the layer alone, among them any lower one that it had itself made. These reactions were searched, unless a note says otherwise: the sort that is fastest on the clean face and up to two others, at the roomiest places that the layer leaves, and the likeliest of a few sorts of attack on the inhibitor. For each, the precursor was lowered into the layer from up to 32 starts, held with its bonds half made, and annealed. The lowest structures were climbed to saddles, or scanned along those bonds. Where the top was low, the precursor was also drawn back out by stages, to look for a higher point on its way in. DFT then converged the best path's top and its products, but didn't follow the path between them. A saddle has a negative curvature in DFT along the reacting bonds, and may have soft unstable motions besides. Where none was reached, the top is a structure that springs held, without the springs' energy, which can lie above or below the true saddle. Where the way in has a top too, the values are for the one whose free energy at 500 K is estimated to be higher, and each rate takes whichever is higher by its own method and temperature. A second learned potential also annealed some of the best structures, and its structure is used where DFT found that clearly lower. A lower pose or path, or another reaction altogether, may exist.", "states": "All of these are r²SCAN+rVV10's, unless a key names another method. An atom's number is its place in the cell, and a bonded neighbour is any atom within about 1.3 times the sum of the covalent radii, which at a saddle can be a mere contact. Energies count from the surface before the step, with any arriving gas far away. A slab's gap and edges are those of the whole thin slab at its k-points, surface states and underside included, so they aren't the material's own. The dipole is the whole cell's, and is positive where its positive end is on top. The room above a site is the mean distance to the inhibitors' nearest heavy atom from points 1.5, 3 and 4.5 Å above it, each counted up to 6 Å. Positions are those of the precursor and the atoms that hold it, with the vacuum along +z.", "rates": "Rates are by transition-state theory, from each named method's energies on r²SCAN+rVV10's structures, with a value for each temperature. The spread is the range of the methods' logarithms. rev-vdW-DF2 and optB88-vdW are close kin, so their agreement shows little. Gases are ideal, with their translation, rigid rotation, symmetry number and spin. Calculated vibrations are r²SCAN+rVV10's harmonic ones, of the whole molecule and of the surface's light atoms that it engages. A small imaginary one counts as real, and any under 50 cm⁻¹ is raised to that. Estimated vibrations come from a rule of ours, which turns a gas's rigid motions into soft vibrations and is fitted to calculated ones, so their prefactors are only typical ones. On 919 calculated states, most of them outside that fit, it misses the free energy's thermal part by 12% on average (about 13-fold in a rate at 280 °C), and by far more with bulky ligands, so it's shifted to match a like calculated state where there is one. For a bulky precursor that is bonded or reacting on an insulator's layer, that shift instead comes from fits of ours to how tightly its structure is held, made on about 4,000 calculated states. With each face left out in turn, they miss those states' thermal part by 5% on average (about threefold in a rate at 250 °C). They're less sure in the most crowded states, and at a top that is no saddle. Every site is taken to cover 0.2 nm², to match the calculated one, to ignore its neighbours and to trap each molecule that strikes it while it's empty. Desorption follows from that by detailed balance. “At once” marks a constant over kT/h, about 10¹³ s⁻¹, where this theory fails and no spread is given. A reaction's rate is how fast an unreacted site is converted for good, if that were its only reaction. A product can fall back until its by-product leaves, or until a further step uses it up, which is assumed to take a second. Only the time that a site spends unreacted is counted, so a rate can exceed that step's. The rate includes the wait for a molecule, so it can't exceed the collisions, and methods that all reach that limit may still differ on the barrier. Tunnelling, other conformers and a weakly bound molecule's free gliding are left out, so the spread isn't the whole error. These are single steps on an ideal face, and not rates of growth."}, "known_errors": ["This method's transition states missed our check against measurements: r²SCAN+rVV10 put 18 of 19, mostly of small molecules on silicon and metals, lower against the gas than experiments do, and was off by 0.38 eV on average (76% of their mean size, or 3.7 decades in a rate at 250 °C), and rev-vdW-DF2 by 0.30 eV (59%). A second check judged r²SCAN+rVV10's mean errors by pass marks that we fixed beforehand. Its measurements are mostly of small molecules, and its desorptions mostly of weakly bound ones, near 200 K. The 55 free-energy barriers to desorption from metals were 22% off, mostly too high, which passes, but is no better than guessing one value for all (rev-vdW-DF2 was 30% off, mostly too low, and misses). Without Au and Ag r²SCAN+rVV10's error is 32%, which would miss. The 31 on bare oxides and graphite were 18% off, which passes (rev-vdW-DF2 was 29% off, and misses). The 20 prefactors of desorption were 1.5 decades off, mostly too high, which only just passes, but is no better than guessing one value for all. The 16 free-energy barriers to a first reaction on metals were 26% off, mostly too low, which misses (rev-vdW-DF2 was 26% off, mostly too low, and misses). The 14 free-energy barriers to a layer's decomposition on metals were 51% off, mostly too high, which misses, and is no better than guessing one value for all (rev-vdW-DF2 was 50% off, and misses). The worst was four times too high, in a perfect layer that left its fragments no free site, and 3 more layers gave no value. The 10 chances that a precursor reacts at a collision were 4.2 decades off, too high in 8, which misses, and is no better than guessing one value for all (rev-vdW-DF2 was 4.0 decades off, too high in 8, and misses). About half of those references are our estimates from the dose that saturates a face, whereas the calculation is for its best site. The 12 chances that H₂ or CH₄ reacts at a collision with a metal were 1.6 decades off, too high in 12, which passes (rev-vdW-DF2 was 1.0 decades off, too high in 10, and passes). The 43 full layers' densities were 27% off, which misses. On metals the outcome was right for 42 of 43 molecules that react on heating, and 18 of 27 that leave whole, which misses. Another 5 of its slowest cases hadn't ended. No rate was checked for a precursor of Mo, Ru or Hf, on a native oxide, or for any precursor on a layer.", "The layer is one packing in a small periodic cell, on an ideal slab, and a missing molecule repeats in every cell. A real layer has a range of gaps, and boundaries and dirt, and can spread aside to make room. A co-reactant can also change it, as by hydrolysing a silane's remaining ligands. So these numbers don't say whether a real film grows. No barrier in a layer has been checked against a measurement.", "Forty cases on layers were searched again, from another seed and with twice the effort. In r²SCAN+rVV10, 76 bound states moved by 0.06 eV on average (5% of the binding), and three were lower by 0.2 to 0.9 eV. 126 reactions' tops moved by 0.15 eV (13% of their mean distance from the gas's level): 12 were lower by 0.2 to 1.3 eV, and 14 higher by 0.2 to 1.0. So the fastest rate at 250 °C moved over a hundredfold on 17 of 75 faces. Both searches share their potentials and their rules for sites, and can miss the same path.", "Outside the rates, energies are electronic ones, extrapolated to no smearing, with no zero-point, thermal or entropy terms and no spin–orbit coupling. They hold for this slab and coverage, and the slab's size wasn't varied for this case.", "These are calculated steps on ideal slabs, and no forecast of whether or where a film grows, even where the methods agree. A rule that we built on such steps called 22 of 50 published cases of selective deposition rightly (44%), where always saying “no selectivity” gets 25."], "doubts": ["This is one patch of 1.2 nm² of one glass, whose sites differ from each other and from other patches'."], "on_the_full_layer": {"the_layer_alone": {"room_above_the_roomiest_site_Å": 4.8, "gap_eV": {"r²SCAN+rVV10": 2.89, "HSE06-D3(BJ)": 3.84}, "band_edges_from_the_vacuum_eV": {"r²SCAN+rVV10": {"highest_filled": -4.65, "lowest_empty": -1.76}, "HSE06-D3(BJ)": {"highest_filled": -5.23, "lowest_empty": -1.38}}, "dipole_e_Å": 0.24}, "binding": {"value": {"quantity": "adsorption energy of the whole precursor, which is negative where it binds", "eV": {"r²SCAN+rVV10": -1.03, "HSE06-D3(BJ)": -1.12, "optB88-vdW": -1.19, "rev-vdW-DF2": -0.85, "ωB97M-V": -1.04}, "agreement": "The slab's 5 methods with dispersion agree on the sign, and span 0.34 eV, or 33% of r²SCAN+rVV10's value."}, "held_by": "bonding of its O to the face's Hf", "shortest_distances_Å": {"its O to the face's Hf": 2.37}, "height_of_its_Ru_above_the_undisturbed_layer's_highest_heavy_atom_Å": -0.4, "bader_charge_of_the_bound_molecule_e": -0.02}, "reactions": [{"sort": "loss of its CO to the gas", "equation": "Ru(tmm)(CO)₃ → Ru(tmm)(CO)₂* + CO", "outcome": "DFT converged a saddle, which in the learned potential leads from the whole precursor to the products. On the way in between the inhibitors, the potential found no hump that lay above both its own top of the reaction and a level 1.1 eV under the gas.", "values": [{"quantity": "energy of the saddle, from the layer and the gas apart", "eV": {"r²SCAN+rVV10": 0.61, "HSE06-D3(BJ)": 0.63, "optB88-vdW": 0.48, "rev-vdW-DF2": 0.87, "ωB97M-V": 0.54}, "agreement": "The slab's 5 methods with dispersion agree on the sign, and span 0.39 eV, or 64% of r²SCAN+rVV10's value."}, {"quantity": "barrier, from the bound precursor to the saddle", "eV": {"r²SCAN+rVV10": 1.63, "HSE06-D3(BJ)": 1.75, "optB88-vdW": 1.67, "rev-vdW-DF2": 1.72, "ωB97M-V": 1.59}, "agreement": "The slab's 5 methods with dispersion span 0.16 eV, or 10% of r²SCAN+rVV10's value."}, {"quantity": "that top less the same reaction's on the clean face, each from its own reactants apart, in its own cell and at its own best site, which needn't be the same one", "eV": {"r²SCAN+rVV10": 0.46, "HSE06-D3(BJ)": 0.4, "optB88-vdW": 0.35, "rev-vdW-DF2": 0.43, "ωB97M-V": 0.4}, "agreement": "The slab's 5 methods with dispersion agree on the sign, and span 0.11 eV, or 24% of r²SCAN+rVV10's value."}, {"quantity": "reaction energy with all the products on the surface, from the layer and the gas apart", "eV": {"r²SCAN+rVV10": 0.11, "HSE06-D3(BJ)": 0.11, "optB88-vdW": 0.08, "rev-vdW-DF2": 0.46, "ωB97M-V": -0.07}, "agreement": "The slab's 5 methods with dispersion disagree on the sign, and span 0.53 eV, or 482% of r²SCAN+rVV10's value."}, {"quantity": "reaction energy with its last product in the gas, from the layer and the gas apart", "eV": {"r²SCAN+rVV10": 0.42, "HSE06-D3(BJ)": 0.32, "optB88-vdW": 0.42, "rev-vdW-DF2": 0.7, "ωB97M-V": 0.17}, "agreement": "The slab's 5 methods with dispersion agree on the sign, and span 0.53 eV, or 126% of r²SCAN+rVV10's value."}], "states": [{"state": "the reaction's top", "energy_eV": 0.61, "lengths_Å": {"Ru116–O77": 2.74, "Ru116–C131": 2.54}, "height_of_its_Ru_above_the_undisturbed_layer's_highest_heavy_atom_Å": -1.1, "bonded_neighbours_Å": {"O77": "Hf73 1.99, Hf74 1.99", "Ru116": "C127 1.87, C129 1.90, C118 2.07, C117 2.14, C120 2.25, C119 2.27, C131 2.54", "C131": "O132 1.14, Ru116 2.54, Hf73 2.65"}, "bader_charges_e": {"O77": -1.29, "Ru116": 0.86, "C131": 1.05}, "gap_eV": {"r²SCAN+rVV10": 1.3, "HSE06-D3(BJ)": 2.23}, "dipole_e_Å": 0.55}, {"state": "the products on the surface", "energy_eV": 0.11, "lengths_Å": {"Ru116–O77": 2.22, "Ru116–C131": 3.26}, "height_of_its_Ru_above_the_undisturbed_layer's_highest_heavy_atom_Å": -1.2, "bonded_neighbours_Å": {"O77": "Hf74 2.02, Hf73 2.03, Ru116 2.22", "Ru116": "C127 1.84, C129 1.89, C118 2.08, C117 2.17, C119 2.24, C120 2.26, O77 2.22", "C131": "O132 1.13, Hf73 2.56"}, "bader_charges_e": {"O77": -1.29, "Ru116": 0.91, "C131": 1.14}, "gap_eV": {"r²SCAN+rVV10": 2.37, "HSE06-D3(BJ)": 3.35}, "dipole_e_Å": 0.38}, {"state": "the surface without what leaves", "energy_eV": 0.42, "lengths_Å": {"Ru116–O77": 2.19}, "height_of_its_Ru_above_the_undisturbed_layer's_highest_heavy_atom_Å": -1.4, "bonded_neighbours_Å": {"O77": "Hf73 2.01, Hf74 2.02, Ru116 2.19", "Ru116": "C127 1.85, C129 1.89, C118 2.07, C117 2.18, C119 2.23, C120 2.25, O77 2.19"}, "bader_charges_e": {"O77": -1.29, "Ru116": 0.9}, "gap_eV": {"r²SCAN+rVV10": 2.61, "HSE06-D3(BJ)": 3.59}, "dipole_e_Å": 0.36}], "positions_Å": {"the reaction's top": "Hf71 7.87 -4.25 15.27; Hf73 7.94 -0.02 15.27; Hf74 4.85 1.05 16.15; O77 6.48 0.02 16.62; Ru116 8.31 -0.38 18.63; C117 8.45 -0.91 20.70; C118 7.35 -0.02 20.43; C119 6.31 -0.63 19.68; C120 7.78 1.29 20.05; H121 9.33 -0.52 21.19; H122 8.23 -1.96 20.90; H123 5.55 -0.02 19.21; H124 6.06 -1.66 19.86; H125 8.62 1.73 20.55; H126 7.06 1.98 19.62; C127 8.20 -2.10 17.93; O128 8.04 -3.20 17.61; C129 10.19 -0.16 18.48; O130 11.33 -0.10 18.58; C131 8.72 1.66 17.17; O132 9.22 2.65 17.43"}}, {"sort": "an attack at a lone pair of the inhibitor's N", "equation": "[C₂H₆N]* + Ru(tmm)(CO)₃ → [C₂H₆N]Ru(tmm)(CO)₂* + CO", "outcome": "DFT converged a saddle. On the way in between the inhibitors, the potential found no hump that lay above both its own top of the reaction and a level 1.1 eV under the gas.", "doubts": ["Some of these results are doubtful; see the notes after them."], "values": [{"quantity": "energy of the saddle, from the layer and the gas apart", "eV": {"r²SCAN+rVV10": 1.31, "HSE06-D3(BJ)": 1.21, "optB88-vdW": 1.12, "rev-vdW-DF2": 1.48, "ωB97M-V": 1.09}, "agreement": "The slab's 5 methods with dispersion agree on the sign, and span 0.39 eV, or 30% of r²SCAN+rVV10's value."}, {"quantity": "barrier, from the bound precursor to the saddle", "eV": {"r²SCAN+rVV10": 2.34, "HSE06-D3(BJ)": 2.33, "optB88-vdW": 2.31, "rev-vdW-DF2": 2.33, "ωB97M-V": 2.13}, "agreement": "The slab's 5 methods with dispersion span 0.21 eV, or 9% of r²SCAN+rVV10's value."}, {"quantity": "reaction energy with all the products on the surface, from the layer and the gas apart", "eV": {"r²SCAN+rVV10": 0.35, "HSE06-D3(BJ)": 0.34, "optB88-vdW": 0.31, "rev-vdW-DF2": 0.64, "ωB97M-V": 0.14}, "agreement": "The slab's 5 methods with dispersion agree on the sign, and span 0.50 eV, or 143% of r²SCAN+rVV10's value."}, {"quantity": "reaction energy with its last product in the gas, from the layer and the gas apart", "eV": {"r²SCAN+rVV10": 0.81, "HSE06-D3(BJ)": 0.77, "optB88-vdW": 0.78, "rev-vdW-DF2": 1.02, "ωB97M-V": 0.55}, "agreement": "The slab's 5 methods with dispersion agree on the sign, and span 0.47 eV, or 58% of r²SCAN+rVV10's value."}], "states": [{"state": "the reaction's top", "energy_eV": 1.31, "lengths_Å": {"Ru116–N108": 3.26, "Ru116–C127": 2.99}, "height_of_its_Ru_above_the_undisturbed_layer's_highest_heavy_atom_Å": -0.5, "bonded_neighbours_Å": {"N108": "C109 1.44, C107 1.46, Hf84 2.10", "Ru116": "C129 1.87, C131 1.87, C118 2.07, C120 2.13, C119 2.26, C117 2.29", "C127": "O128 1.13"}, "bader_charges_e": {"N108": -1.23, "Ru116": 0.86, "C127": 1.18}, "gap_eV": {"r²SCAN+rVV10": 2.38, "HSE06-D3(BJ)": 3.28}, "dipole_e_Å": 0.21}, {"state": "the products on the surface", "energy_eV": 0.35, "lengths_Å": {"Ru116–N108": 2.29, "Ru116–C127": 6.32}, "height_of_its_Ru_above_the_undisturbed_layer's_highest_heavy_atom_Å": -0.8, "bonded_neighbours_Å": {"N108": "C109 1.46, C107 1.48, Hf84 2.24, Ru116 2.29", "Ru116": "C129 1.85, C131 1.87, C118 2.08, C120 2.19, C117 2.27, C119 2.29, N108 2.29", "C127": "O128 1.12, Hf73 2.58"}, "bader_charges_e": {"N108": -1.17, "Ru116": 0.93, "C127": 1.17}, "gap_eV": {"r²SCAN+rVV10": 2.9, "HSE06-D3(BJ)": 3.9}, "dipole_e_Å": 0.07}, {"state": "the surface without what leaves", "energy_eV": 0.81, "lengths_Å": {"Ru116–N108": 2.28}, "height_of_its_Ru_above_the_undisturbed_layer's_highest_heavy_atom_Å": -0.7, "bonded_neighbours_Å": {"N108": "C109 1.46, C107 1.48, Hf84 2.23, Ru116 2.28", "Ru116": "C129 1.83, C131 1.88, C118 2.08, C120 2.19, C117 2.26, C119 2.29, N108 2.28"}, "bader_charges_e": {"N108": -1.17, "Ru116": 0.94}, "gap_eV": {"r²SCAN+rVV10": 3.31, "HSE06-D3(BJ)": 4.14}, "dipole_e_Å": 0.01}], "notes_on_the_results": {"doubts": ["Its saddle wasn't followed down to the reactants and the products."]}}], "not_searched": ["The layer leaves no site for a reaction in which its C bonds to the face's O."], "rates": {"celsius": [150, 250, 350], "gas_pressure_Pa": 10, "log10_collisions_with_a_site_per_second": [4.2, 4.2, 4.1], "the_whole_molecule": {"vibrations": "estimated", "entropy_of_adsorption_J_per_mol_K_at_250_C_and_1_bar": -176, "desorption": {"log10_prefactor_per_second_at_250_C": 17.1, "arrhenius_activation_energy_eV_at_250_C": {"r²SCAN+rVV10": 0.92, "rev-vdW-DF2": 0.75, "optB88-vdW": 1.08, "HSE06-D3(BJ)": 1.01, "ωB97M-V": 0.94}, "log10_rate_constant_per_second": {"r²SCAN+rVV10": [6.1, 8.2, 9.6], "rev-vdW-DF2": [8.2, 9.9, 11.1], "optB88-vdW": [4.2, 6.7, 8.4], "HSE06-D3(BJ)": [5.0, 7.4, 8.9], "ωB97M-V": [5.9, 8.1, 9.5], "spread": [4.0, 3.2, 2.7]}}, "log10_share_of_sites_taken_if_it_did_not_react": {"r²SCAN+rVV10": [-1.9, -4.1, -5.5], "rev-vdW-DF2": [-4.0, -5.7, -6.9], "optB88-vdW": [-0.3, -2.5, -4.2], "HSE06-D3(BJ)": [-0.9, -3.2, -4.8], "ωB97M-V": [-1.7, -3.9, -5.4], "spread": [3.7, 3.2, 2.7]}}, "reactions": [{"equation": "Ru(tmm)(CO)₃ → Ru(tmm)(CO)₂* + CO", "vibrations": "calculated and estimated", "over_its_transition_state_from_the_bound_molecule": {"log10_prefactor_per_second_at_250_C": 12.4, "arrhenius_activation_energy_eV_at_250_C": {"r²SCAN+rVV10": 1.62, "rev-vdW-DF2": 1.71, "optB88-vdW": 1.66, "HSE06-D3(BJ)": 1.74, "ωB97M-V": 1.58}, "log10_rate_constant_per_second": {"r²SCAN+rVV10": [-6.9, -3.2, -0.7], "rev-vdW-DF2": [-7.9, -4.0, -1.4], "optB88-vdW": [-7.3, -3.5, -0.9], "HSE06-D3(BJ)": [-8.2, -4.3, -1.6], "ωB97M-V": [-6.3, -2.7, -0.3], "spread": [1.9, 1.6, 1.3]}}, "log10_reverse_rate_constant_per_second": {"r²SCAN+rVV10": [7.0, 8.1, 8.9], "rev-vdW-DF2": [8.2, 9.0, 9.6], "optB88-vdW": [8.2, 9.1, 9.7], "HSE06-D3(BJ)": [6.8, 7.9, 8.7], "ωB97M-V": [5.7, 7.0, 8.0], "spread": [2.5, 2.1, 1.7]}, "desorption_of_its_by_product": {"log10_rate_constant_per_second": {"r²SCAN+rVV10": ["at once", "at once", "at once"], "rev-vdW-DF2": ["at once", "at once", "at once"], "optB88-vdW": [12.8, "at once", "at once"], "HSE06-D3(BJ)": ["at once", "at once", "at once"], "ωB97M-V": ["at once", "at once", "at once"]}}, "log10_chance_that_a_colliding_molecule_reacts_before_it_leaves": {"r²SCAN+rVV10": [-13.0, -11.4, -10.3], "rev-vdW-DF2": [-16.1, -13.9, -12.4], "optB88-vdW": [-11.5, -10.2, -9.3], "HSE06-D3(BJ)": [-13.3, -11.7, -10.5], "ωB97M-V": [-12.2, -10.8, -9.8], "spread": [4.6, 3.7, 3.1]}, "log10_rate_per_site_per_second_if_it_were_the_only_reaction": {"r²SCAN+rVV10": [-8.8, -7.3, -6.2], "rev-vdW-DF2": [-11.9, -9.8, -8.3], "optB88-vdW": [-7.6, -6.1, -5.2], "HSE06-D3(BJ)": [-9.1, -7.5, -6.4], "ωB97M-V": [-8.0, -6.7, -5.7], "spread": [4.3, 3.7, 3.1]}}, {"equation": "[C₂H₆N]* + Ru(tmm)(CO)₃ → [C₂H₆N]Ru(tmm)(CO)₂* + CO, where the inhibitor's group is in square brackets", "vibrations": "estimated", "over_its_transition_state_from_the_bound_molecule": {"log10_prefactor_per_second_at_250_C": 13.0, "log10_rate_constant_per_second": {"r²SCAN+rVV10": [-14.7, -9.4, -5.8], "rev-vdW-DF2": [-14.6, -9.3, -5.7], "optB88-vdW": [-14.2, -9.0, -5.5], "HSE06-D3(BJ)": [-14.5, -9.3, -5.7], "ωB97M-V": [-12.2, -7.4, -4.1], "spread": [2.5, 2.0, 1.7]}}, "log10_rate_per_site_per_second_if_it_were_the_only_reaction": {"r²SCAN+rVV10": [-16.6, -13.4, -11.3], "rev-vdW-DF2": [-18.6, -15.1, -12.7], "optB88-vdW": [-14.5, -11.6, -9.7], "HSE06-D3(BJ)": [-15.4, -12.5, -10.5], "ωB97M-V": [-13.9, -11.3, -9.5], "spread": [4.7, 3.8, 3.2]}}]}}, "run_times": ["annealing of the layer with the learned potential PET-MAD and D3(BJ) (115 atoms): 372 s on 16 vCPUs (AMD EPYC).", "search for the precursor's poses on the layer with the learned potential PET-MAD and D3(BJ) (132 atoms): 714 s on 16 vCPUs (AMD EPYC).", "search for the precursor's reaction in the layer with the learned potential PET-MAD and D3(BJ), 2 runs (132 atoms): 2,712 to 3,015 s each on 16 vCPUs (AMD EPYC, Intel Xeon).", "r²SCAN+rVV10 relaxation of a molecule in the DFT code, with the learned potential PET-MAD choosing the steps, 2 runs (2 to 17 atoms): 14 to 42 s each on 8 vCPUs (AMD EPYC).", "r²SCAN+rVV10 single point of a molecule in the DFT code, with a search for lower electronic states, 2 runs (2 to 17 atoms): 18 to 45 s each on 8 vCPUs (AMD EPYC).", "r²SCAN+rVV10 relaxation, with the learned potential PET-MAD choosing the steps, 11 runs (115 to 132 atoms): 54 to 396 s each on 16 vCPUs (AMD EPYC, Intel Xeon).", "anneals by molecular dynamics, and relaxations with a learned potential, and not DFT, 3 runs (132 atoms): 65 to 178 s each on one shared H100.", "r²SCAN+rVV10 single point, with a search for lower electronic states, 8 runs (115 to 132 atoms): 125 to 641 s each on 16 vCPUs (AMD EPYC, Intel Xeon).", "r²SCAN+rVV10 search for a saddle in the DFT code, with the learned potential PET-MAD choosing the steps, 3 runs (132 atoms): 124 to 1,111 s each on 16 vCPUs (AMD EPYC, Intel Xeon).", "rev-vdW-DF2 single point, with a search for lower electronic states (115 atoms): 214 s on 16 vCPUs (Intel Xeon).", "optB88-vdW single point, with a search for lower electronic states (115 atoms): 204 s on 16 vCPUs (Intel Xeon).", "HSE06-D3(BJ) single point, with a search for lower electronic states (115 atoms): 1,252 s on 16 vCPUs (Intel Xeon).", "ωB97M-V single point, with a search for lower electronic states (115 atoms): 1,551 s on 16 vCPUs (AMD EPYC).", "rev-vdW-DF2 single point of a molecule in the DFT code, with a search for lower electronic states, 2 runs (2 to 17 atoms): 12 to 36 s each on 8 vCPUs (AMD EPYC).", "optB88-vdW single point of a molecule in the DFT code, with a search for lower electronic states, 2 runs (2 to 17 atoms): 10 to 38 s each on 8 vCPUs (AMD EPYC).", "HSE06-D3(BJ) single point of a molecule in the DFT code, with a search for lower electronic states (17 atoms): 16 s on one H200.", "ωB97M-V single point of a molecule in the DFT code, with a search for lower electronic states (17 atoms): 24 s on one H200.", "HSE06-D3(BJ) single point of a molecule in the DFT code, with a search for lower electronic states (2 atoms): 11 s on 8 vCPUs (AMD EPYC).", "ωB97M-V single point of a molecule in the DFT code, with a search for lower electronic states (2 atoms): 28 s on 8 vCPUs (AMD EPYC).", "rev-vdW-DF2 single points on 7 structures in the DFT code, with a search for lower electronic states (132 atoms): 578 s on 16 vCPUs (Intel Xeon).", "optB88-vdW single points on 7 structures in the DFT code, with a search for lower electronic states (132 atoms): 1,275 s on 16 vCPUs (Intel Xeon).", "HSE06-D3(BJ) single points on 7 structures in the DFT code, with a search for lower electronic states (132 atoms): 10,592 s on 16 vCPUs (Intel Xeon).", "ωB97M-V single points on 7 structures in the DFT code, with a search for lower electronic states (132 atoms): 14,625 s on 16 vCPUs (AMD EPYC).", "r²SCAN+rVV10 force constants by finite differences in the DFT code, 3 runs (115 to 132 atoms): 307 to 955 s each on 16 vCPUs (AMD EPYC, Intel Xeon).", "r²SCAN+rVV10 force constants by finite differences in the DFT code (17 atoms): 810 s on 8 vCPUs (AMD EPYC)."]}